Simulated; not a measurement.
{"formula": "C16H14Cl2O3", "space_group": "P2_1", "property": "band gap", "method": {"name": "HSE06, without phonons or spin–orbit coupling, but for the values that name the coupling", "program": "dft", "known_error": ""}, "notes": ["Coordinates of k are in the reciprocal axes of the conventional cell."], "values": {"band_gap_eV": 3.33, "gap_type": "direct", "valence_top_at": "zone-boundary point k = (0, 0, 0.5)", "conduction_bottom_at": "zone-boundary point k = (0, 0, 0.5)", "least_direct_gap_eV": 3.33, "band_gap_with_spin_orbit_eV": 3.33}, "structure": {"cell": {"a": 3.89, "b": 13.122, "c": 13.139, "beta": 91.09}, "sites": [["C", "2a", -0.0078, 0, 0.3125], ["C", "2a", 0.0284, 0.5667, 0.4071], ["C", "2a", 0.0327, 0.4747, 0.2476], ["C", "2a", 0.0415, 0.9967, 0.4173], ["C", "2a", 0.0833, 0.5733, 0.5191], ["C", "2a", 0.112, 0.479, 0.3524], ["C", "2a", 0.1197, 0.1496, 0.6463], ["C", "2a", 0.1297, 0.0525, 0.8067], ["C", "2a", 0.1903, 0.581, 0.7292], ["C", "2a", 0.2083, 0.0407, 0.918], ["C", "2a", 0.2108, 0.1422, 0.7515], ["C", "2a", 0.2593, 0.6549, 0.5644], ["C", "2a", 0.2911, 0.3905, 0.4014], ["C", "2a", 0.3156, 0.6587, 0.669], ["C", "2a", 0.3338, 0.8095, 0.0646], ["C", "2a", 0.3972, 0.2294, 0.7954], ["H", "2a", 0.0959, 0.9406, 0.2649], ["H", "2a", 0.0875, 0.9725, 0.9475], ["H", "2a", 0.1205, 0.1061, 0.9613], ["H", "2a", 0.1298, 0.3222, 0.4009], ["H", "2a", 0.1062, 0.8298, 0.1074], ["H", "2a", 0.1811, 0.9328, 0.4497], ["H", "2a", 0.2938, 0.2829, 0.6429], ["H", "2a", 0.2662, 0.7883, 0.9869], ["H", "2a", 0.3636, 0.7144, 0.5173], ["H", "2a", 0.3645, 0.4069, 0.4796], ["H", "2a", 0.4621, 0.72, 0.7036], ["H", "2a", 0.4851, 0.0348, 0.9321], ["H", "2a", 0.5206, 0.3718, 0.3587], ["H", "2a", 0.5106, 0.874, 0.0663], ["O", "2a", 0.1778, 0.2348, 0.5939], ["O", "2a", 0.4593, 0.3083, 0.7475], ["O", "2a", 0.5023, 0.2207, 0.892], ["Cl", "2a", 0.1452, 0.3619, 0.1848], ["Cl", "2a", 0.2742, 0.5845, 0.8598]], "relaxed_in": "r²SCAN+rVV10", "starting_structure": "a measured one from the Crystallography Open Database"}, "ground_state": {"method": "r²SCAN+rVV10", "program": "dft", "energy_above_hull_meV_per_atom": 199, "band_gap_eV": 2.63, "magnetic_order": "none"}, "notes_on_the_results": {"notes": ["Spin–orbit coupling doesn't change the gap in r²SCAN on this structure, and so is taken not to change HSE06's.", "The remaining notes are on the crystal's structure and ground state.", "Its volume ends 8% smaller than in the measured structure from which it began. The calculation leaves out thermal and zero-point expansion."]}, "run_times": {"this_property": ["HSE06 single point with band energies (70 atoms, 24 k-points, bands at 4 k-points): 1.8 min on 32 vCPUs (Intel Xeon).", "r²SCAN single point, 2 runs (70 atoms): 8 s (20 k-points) and 56 s (56 k-points) on 16 vCPUs.", "r²SCAN single point with band energies, 2 runs (70 atoms, 20 k-points): 18 s (bands at 29 k-points) and 63 s (bands at 68 k-points) on 16 vCPUs.", "r²SCAN+SOC single point with band energies (70 atoms, 20 k-points, with a search for the band edges over many further k-points): 2.8 min on 16 vCPUs (AMD EPYC).", "Together these used 2.3 vCPU-hours.", "Of these, the runs added for a study of the band edges with spin–orbit coupling (methods run: r²SCAN, r²SCAN+SOC) used 84 vCPU-minutes.", "A calculation may also rest on runs that weren't added for it."]}}